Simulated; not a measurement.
{"formula": "Sr2Ge2Se5", "space_group": "P2_1/c", "property": "spin–orbit splittings at the band edges", "method": {"name": "r²SCAN with spin–orbit coupling", "program": "dft", "known_error": "In our tests on 11 semiconductors with no atom heavier than tellurium, r²SCAN's split-off energies were typically 5% under the measured ones (in Carrier and Wei, arXiv:cond-mat/0403409), while its gaps are usually too narrow, and its spin splittings have had only one test against measurement (Sakano et al., arXiv:1205.3005)."}, "notes": ["The bands, and so the gap, were made self-consistent with spin–orbit coupling, with no atom moved.", "The crystal has an inversion, which with time reversal keeps every level twofold, so no band's spins are split.", "Coordinates of k are in the reciprocal axes of the conventional cell.", "The remaining notes are on the crystal's structure and ground state.", "The gap in r²SCAN+rVV10 is typically 20 to 30% too narrow, by our tests."], "values": {"r²SCAN_gap_without_the_coupling_eV": 1.64, "r²SCAN_gap_with_the_coupling_eV": 1.63, "valence_top_at": "zone-boundary point k = (0.5, 0, 0)", "conduction_bottom_at": "zone-boundary point k = (0.5, 0, 0)", "valence_spin_splitting_meV": 0, "valence_spin_splitting_coefficient_α_eV_Å": 0, "conduction_spin_splitting_meV": 0, "conduction_spin_splitting_coefficient_α_eV_Å": 0}, "structure": {"cell": {"a": 8.451, "b": 12.29, "c": 12.094, "beta": 130.58}, "sites": [["Sr", "4e", 0.0142, 0.1625, 0.4685], ["Sr", "4e", 0.4597, 0.6971, 0.5211], ["Ge", "4e", 0.1589, 0.0507, 0.1638], ["Ge", "4e", 0.4861, 0.0195, 0.6879], ["Se", "4e", 0.0656, 0.2056, 0.2214], ["Se", "4e", 0.0996, 0.0887, 0.9406], ["Se", "4e", 0.253, 0.5575, 0.9575], ["Se", "4e", 0.3224, 0.5079, 0.286], ["Se", "4e", 0.4776, 0.7125, 0.7928]], "relaxed_in": "r²SCAN+rVV10", "starting_structure": "a calculated one from the Materials Project"}, "ground_state": {"method": "r²SCAN+rVV10", "program": "dft", "energy_above_hull_meV_per_atom": 0, "magnetic_order": "none"}, "notes_on_the_results": {"notes": ["Without the coupling, neither edge is a threefold level that lies clear of the other bands, so no split-off energy is given."]}, "run_times": {"this_property": ["r²SCAN single point (36 atoms, 12 k-points): 48 s on 4 vCPUs (AMD EPYC).", "r²SCAN single point (36 atoms, 54 k-points): 38 s on 16 vCPUs (AMD EPYC).", "r²SCAN single point with band energies, 3 runs (36 atoms, 12 k-points): from 33 s (bands at 29 k-points) to 57 s (bands at 54 k-points) on 16 vCPUs (AMD EPYC), summing to 2.0 min.", "r²SCAN+SOC single point with band energies (36 atoms, 12 k-points, with a search for the band edges over many further k-points): 98 s on 16 vCPUs (AMD EPYC).", "Together these used 72 vCPU-minutes."]}}